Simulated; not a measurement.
{"formula": "SrLa2YCo", "space_group": "P4/mmm", "property": "magnetic ground state among collinear orders", "method": {"name": "r²SCAN", "program": "dft", "known_error": "On metals of V to Ni other than oxides and halides in our tests, it told rightly whether a magnet has a net moment or is an antiferromagnet in 82 of 96, made strong magnets' net moments 14% too large on average, and gave moments to 13 of 22 that have no magnetic order. Its competing phases and elements may have used any of our builds. Put on one zero, their energies agreed within 0.13 meV per atom in nine of ten, but about one magnetic run in fifty ended in another state."}, "notes": ["r²SCAN puts the magnetic metals Cr, Fe and Co too low in energy beside many of their compounds, so one that has been made can seem unstable, most of all where that element is among its competing phases."], "values": {"magnetic_order": "none", "kind_of_order_is_decided_in_this_method": true, "net_moment_μB_per_formula_unit": 0.0}, "structure": {"cell": {"a": 5.471, "c": 5.735}, "sites": [["Sr", "1a", 0, 0, 0], ["La", "2e", 0, 0.5, 0.5], ["Y", "1c", 0.5, 0.5, 0], ["Co", "1d", 0.5, 0.5, 0.5]], "relaxed_in": "r²SCAN", "starting_structure": "a calculated one from the Alexandria database"}, "ground_state": {"method": "r²SCAN", "program": "dft", "energy_above_hull_meV_per_atom": 101}, "notes_on_the_results": {"notes": ["No lower state came from starting with parallel or opposed spins. The first, coarse run had moments, which died in the relaxation."]}}